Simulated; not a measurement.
{"formula": "C12H14N4O2", "space_group": "P2_1/c", "property": "refractive index and optical absorption", "method": {"name": "r²SCAN+rVV10 by independent particles, moved to HSE06's gap, without excitons, local fields, phonons or spin–orbit coupling", "program": "dft", "known_error": "In our tests on three crystals of molecules or rare-gas atoms the refractive index was 6 to 9% too high, partly because their relaxed cells are denser than the measured ones."}, "notes": ["Local fields, which are strong in a molecule or a molecular ion, would lower the index most along its bonds, and can halve the birefringence, though they hardly changed a carbonate's.", "The onsets rest on HSE06's gap, which is too narrow in such crystals, and leave out excitons, which lower a real edge and so take back much of that error, or reverse it. In our two tests, that gap lay 0.3 and 0.4 eV above the measured edge of absorption.", "Coordinates of k are in the reciprocal axes of the conventional cell.", "The remaining notes are on the crystal's structure and ground state.", "In a crystal of molecules, the gap in r²SCAN+rVV10 was typically 35 to 45% narrower than by G₀W₀ in our tests."], "structure": {"cell": {"a": 8.253, "b": 8.163, "c": 9.316, "beta": 119.95}, "sites": [["C", "4e", 0.0234, 0.2208, 0.1645], ["C", "4e", 0.0894, 0.0398, 0.5303], ["C", "4e", 0.1491, 0.6478, 0.4806], ["C", "4e", 0.2945, 0.5885, 0.4422], ["C", "4e", 0.3133, 0.2234, 0.6514], ["C", "4e", 0.37, 0.0983, 0.5883], ["H", "4e", 0.018, 0.705, 0.7616], ["H", "4e", 0.1082, 0.1185, 0.2414], ["H", "4e", 0.2694, 0.458, 0.4118], ["H", "4e", 0.2897, 0.6531, 0.3377], ["H", "4e", 0.4314, 0.5996, 0.5528], ["H", "4e", 0.3813, 0.1665, 0.2186], ["H", "4e", 0.5042, 0.0852, 0.5957], ["O", "4e", 0.1628, 0.6301, 0.6158], ["N", "4e", 0.1352, 0.1852, 0.6149], ["N", "4e", 0.2308, 0.5155, 0.0134]], "relaxed_in": "r²SCAN+rVV10", "starting_structure": "a measured one from the Crystallography Open Database"}, "values": {"refractive_index_at_long_wavelengths": 1.77, "electronic_permittivity": 3.13, "refractive_index_at_589_nm": 1.82, "refractive_index_at_589_nm_by_polarisation": {"at 18° from c": 1.71, "along b": 1.8, "at 12° from a": 1.93}, "birefringence_at_long_wavelengths": 0.179, "birefringence_at_589_nm": 0.22, "abbe_number": 20, "onset_of_direct_absorption_at_1_per_μm_eV": 4.2, "onset_above_band_gap_eV": 0.08, "onset_of_direct_absorption_at_10_per_μm_eV": 4.21, "direct_absorption_at_589_nm_per_μm": 0, "efficiency_of_an_ideal_solar_cell_0.5_μm_thick_by_direct_absorption_percent": 0.0}, "ground_state": {"method": "r²SCAN+rVV10", "program": "dft", "energy_above_hull_meV_per_atom": 209, "magnetic_order": "none"}, "notes_on_the_results": {"notes": ["Every transition is moved up by 0.81 eV, which makes the least direct gap 4.20 eV, as in HSE06. The band gap in HSE06 is 4.12 eV, and without phonons nothing is absorbed between the two.", "The transition across r²SCAN+rVV10's least direct gap, at a point near k = (0, 0, 0.2), is allowed: its Kane energy 2|p|²/m is 1.06 eV, as a mean over polarisations. That is summed over the 2 transitions within about 0.03 eV of the lowest. Another strong transition lies only 0.13 eV higher, and isn't counted.", "Some polarisation reaches 1 per μm at 4.20 eV, and at 5.05 eV all of them do, a spread of 0.85 eV. The first polarisation lies nearly perpendicular to the bc plane and the last at 10° from c, 89° apart.", "Up to 11 eV, the mean ε₂, smoothed by 0.1 eV, has 5 peaks, of which the lowest in energy and the most prominent are 5.4 at 4.4 eV, 3.3 at 6.4 eV, 3.0 at 8.4 eV and 2.5 at 9.7 eV.", "The remaining notes are on the crystal's structure and ground state.", "Its volume ends 9% smaller and its cell's b ends 6% shorter than in the measured structure from which it began. The calculation leaves out thermal and zero-point expansion."]}, "run_times": {"this_property": ["HSE06 single point with band energies (64 atoms, 12 k-points, bands at 8 k-points): 33 s on 16 vCPUs (AMD EPYC).", "r²SCAN+rVV10 single point with independent-particle optics (64 atoms, 36 k-points, 18-point k-mesh for the optics, 235 bands, k·p interpolation between the k-points): 27 s on 16 vCPUs (AMD EPYC).", "r²SCAN+rVV10 single point with independent-particle optics (64 atoms, 36 k-points, 1 k-point for the optics, 86 empty bands): 32 s on 16 vCPUs (AMD EPYC).", "Together these used 25 vCPU-minutes."]}}